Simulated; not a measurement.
{"material": "amorphous SiO₂/largely crystalline HfO₂ with an oxide layer of 75% Li and 25% Mo", "family": "dipole layers between amorphous silica and largely crystalline hafnia", "design": {"dopant": "Mo", "codopant": "Li", "share": 75}, "added_cations_1e14_per_cm2": {"Li": 5.44, "Mo": 1.81}, "method": "Learned potentials made this structure. NEP89 quenched the two films, and PET-MAD relaxed them, and then, with every mass set to 25 u, melted the middle of the stack at 5000 K, held it at 3200 K for 4.5 ps, cooled it to 1400 K in 9 ps and then to 100 K, and relaxed it. r²SCAN at 500 eV (PAW, Γ point, dipole correction) then relaxed it for up to 12 steps, towards 0.12 eV/Å. Atoms tagged 0 stayed where the potentials put them, and those tagged 2 moved as one body. The undoped stacks' and crystalline oxides' values were calculated beforehand in the DFT code, with the same PAW files. A threshold shift is the vacuum step of a blank, which is the same stack with a layer of HfO₂, less this stack's.", "check_against_measurements": "This method missed its check: for six elements, differences between mean shifts were 0.32 V off, where 0.25 was allowed and predicting no change gives 0.44. That supports a large change's direction, and not its size. The other quantities are unchecked. No measured shift was compared for Li. No measured shift was compared for Mo.", "limits": "There is no silicon channel, gate metal or fixed charge, and the layer was put at the interface by hand. The potentials have no explicit long-range electrostatics. PET-MAD's energies favour large dipoles more than r²SCAN's do, so it probably exaggerates differences between layers. The slab's free faces can set its gap. The melt's height is fixed by an assumed volume for each oxide, which the added thickness mostly repeats.", "note": "This is one small glass. Its step scatters from glass to glass by 0.6 to 1.2 V, depending on the layer, so only the mean of many is a prediction. A state's shares are as the DFT code divides it among the atoms, and another division would give other shares.", "zero_of_the_shifts": "The blank only adds HfO₂ to HfO₂, which should shift nothing, yet its vacuum step lies 0.26 ± 0.05 V from that of the stack with no layer, for an unknown cause. So the zero of these shifts is unsure by about that much, and those from the blank were mostly more negative than the measured ones.", "threshold_shift_of_all_cells_V": {"mean": -0.818, "standard_error": 0.082, "cells": 128, "mean_from_the_stack_with_no_layer": -0.553}, "r2SCAN": {"vacuum_step_hafnia_less_silica_eV": -1.777, "slab_gap_eV": 0.966, "highest_filled_state_shares": {"O": 0.93, "Si": 0.05, "Hf": 0.0, "Li": 0.02, "Mo": 0.0}, "lowest_empty_state_shares": {"O": 0.36, "Si": 0.0, "Hf": 0.05, "Li": 0.0, "Mo": 0.59}, "threshold_shift_V": 0.232, "largest_force_left_eV_per_angstrom": 0.07, "dopants": {"Li": {"effective_coordination_number": 3.24, "oxygen_bond_angstrom": 1.921, "share_of_its_oxygens_on_Si": 0.5, "share_of_its_oxygens_on_Hf": 0.7}, "Mo": {"effective_coordination_number": 4.68, "oxygen_bond_angstrom": 1.844, "share_of_its_oxygens_on_Si": 0.0, "share_of_its_oxygens_on_Hf": 0.91}}, "Si_O_Si_bridges": 43, "oxygens_on_one_Si": 10, "O_O_bonds": 0}, "structure_from_the_learned_potentials": {"cell_angstrom": [10.5, 10.5, 28.0], "elements": "O Si Si Si O O O Si O O O O O O O Si O O Si Si O O Si O O Si O O Si O Si O Si O Si O O O Si O O O O O Si Si O O O Si O O O O Si O O Si O O O O O Si O Si O Si Si Si O O O O O Hf O Hf O O Hf Hf Hf Hf Hf O O O Hf O O O O Hf O Hf O O O O O O O O O O O O O Hf O Hf Hf O Hf Hf O O O O Hf Hf O O O Hf O O Hf O Hf Hf Hf O O O Hf O O O O Hf O O Li O Li O Li O O Li O O Li O O Li Mo Mo O", "tags": "11101010011010101100010010001110100001111110111101101010100001010011101011112111111121212122222122121222122212212221111121112221112222112212212111111111111111111", "positions_angstrom": [[1.097, 10.113, 12.255], [6.404, 10.138, 9.955], [1.14, 8.482, 11.892], [6.634, 8.382, 7.342], [4.985, 0.417, 9.695], [3.826, 2.789, 8.657], [7.45, 0.845, 9.829], [9.465, 2.589, 8.11], [0.504, 2.255, 7.646], [7.674, 7.238, 12.443], [0.467, 8.204, 10.466], [0.215, 10.23, 7.603], [7.124, 8.978, 14.193], [9.564, 5.928, 5.922], [3.951, 10.363, 13.152], [0.152, 10.073, 5.968], [0.167, 1.6, 14.387], [7.192, 3.915, 14.237], [8.408, 1.641, 5.673], [4.251, 2.934, 7.117], [5.741, 6.997, 7.344], [2.705, 2.176, 13.717], [5.97, 5.375, 7.265], [7.142, 5.053, 6.201], [4.353, 5.263, 10.36], [5.689, 0.572, 5.935], [8.088, 7.968, 6.799], [10.138, 7.206, 8.233], [0.56, 0.838, 11.31], [8.826, 6.553, 10.233], [5.746, 4.592, 10.182], [8.391, 1.663, 7.308], [4.517, 1.981, 9.944], [6.766, 9.087, 8.784], [2.854, 0.858, 5.981], [1.548, 0.157, 5.309], [4.211, 0.313, 5.265], [1.221, 0.822, 9.833], [10.366, 6.814, 9.769], [5.369, 2.088, 13.298], [5.736, 2.941, 10.357], [6.597, 9.498, 11.451], [3.583, 1.819, 11.291], [4.683, 4.481, 6.818], [8.141, 5.964, 11.561], [3.738, 8.72, 13.109], [6.886, 5.04, 11.256], [9.277, 2.616, 9.753], [3.076, 2.492, 6.056], [6.957, 2.501, 13.481], [0.83, 5.603, 10.126], [6.43, 4.784, 8.701], [0.414, 7.614, 13.044], [9.149, 4.119, 7.713], [6.663, 8.447, 12.72], [2.651, 0.53, 7.591], [2.747, 8.241, 11.903], [9.586, 7.378, 6.699], [9.504, 0.503, 5.274], [8.792, 3.213, 5.274], [6.974, 1.133, 5.084], [0.801, 2.334, 11.953], [6.045, 9.573, 6.429], [3.918, 1.487, 12.854], [5.433, 1.809, 6.972], [8.686, 4.574, 6.219], [9.481, 0.578, 11.323], [8.404, 1.663, 10.792], [1.118, 2.607, 13.562], [1.196, 0.878, 8.225], [7.772, 2.41, 12.067], [10.424, 8.464, 5.802], [8.376, 2.951, 19.224], [5.198, 7.931, 19.241], [1.468, 2.589, 19.222], [10.242, 6.673, 18.643], [10.221, 1.366, 21.1], [2.957, 4.072, 18.62], [5.111, 10.372, 18.422], [9.367, 5.152, 17.672], [8.432, 8.457, 15.742], [10.173, 3.431, 18.373], [9.147, 1.049, 15.7], [10.293, 9.706, 18.804], [6.721, 5.145, 22.489], [2.981, 4.956, 16.814], [4.972, 9.097, 22.853], [6.492, 3.199, 16.997], [4.972, 7.729, 21.383], [3.478, 7.844, 17.46], [3.216, 3.894, 20.903], [6.721, 6.612, 21.094], [10.224, 3.894, 20.906], [10.22, 5.143, 22.492], [3.219, 1.365, 21.098], [7.814, 4.433, 16.056], [4.968, 3.847, 22.854], [1.473, 9.093, 22.855], [9.749, 9.699, 15.048], [10.22, 6.613, 21.099], [2.117, 0.357, 15.904], [1.473, 3.846, 22.866], [1.47, 1.036, 22.916], [8.471, 1.04, 22.914], [7.743, 10.225, 16.678], [8.467, 6.291, 22.913], [6.728, 3.892, 20.906], [4.972, 1.038, 22.908], [4.958, 2.789, 19.305], [4.971, 2.479, 21.382], [6.728, 9.142, 20.9], [10.292, 5.984, 13.958], [1.47, 7.728, 21.38], [1.47, 6.29, 22.913], [8.471, 7.73, 21.381], [2.872, 6.785, 15.91], [6.959, 5.612, 17.695], [3.391, 2.235, 17.471], [1.02, 6.306, 15.553], [1.257, 7.978, 19.272], [10.221, 10.39, 22.486], [3.506, 9.266, 18.843], [1.052, 2.966, 16.773], [4.772, 5.336, 18.774], [3.222, 6.614, 21.098], [6.723, 10.393, 22.485], [10.223, 9.142, 20.899], [10.339, 0.908, 17.555], [6.946, 9.438, 18.718], [8.583, 7.703, 19.337], [1.47, 2.481, 21.389], [8.473, 2.483, 21.387], [3.22, 10.39, 22.485], [8.476, 3.848, 22.864], [8.706, 6.371, 15.183], [1.885, 10.45, 18.601], [3.22, 5.142, 22.49], [6.724, 1.364, 21.095], [8.52, 10.43, 19.244], [4.972, 6.29, 22.916], [8.474, 9.096, 22.856], [6.528, 3.898, 18.846], [3.22, 9.142, 20.898], [1.135, 5.086, 18.818], [1.472, 4.426, 15.795], [3.111, 8.186, 14.499], [2.681, 5.648, 10.174], [0.878, 4.167, 13.941], [0.916, 10.231, 14.337], [7.577, 1.37, 14.475], [5.006, 6.378, 15.997], [6.47, 0.001, 15.07], [5.132, 7.96, 12.875], [9.959, 8.288, 17.347], [0.002, 4.164, 10.994], [6.757, 8.04, 17.199], [9.308, 5.169, 12.373], [5.177, 1.701, 17.751], [1.829, 1.38, 17.244], [5.463, 6.713, 17.66], [9.097, 3.003, 16.398]]}, "structure_after_r2SCAN": {"cell_angstrom": [10.5, 10.5, 28.0], "elements": "O Si Si Si O O O Si O O O O O O O Si O O Si Si O O Si O O Si O O Si O Si O Si O Si O O O Si O O O O O Si Si O O O Si O O O O Si O O Si O O O O O Si O Si O Si Si Si O O O O O Hf O Hf O O Hf Hf Hf Hf Hf O O O Hf O O O O Hf O Hf O O O O O O O O O O O O O Hf O Hf Hf O Hf Hf O O O O Hf Hf O O O Hf O O Hf O Hf Hf Hf O O O Hf O O O O Hf O O Li O Li O Li O O Li O O Li O O Li Mo Mo O", "tags": "11101010011010101100010010001110100001111110111101101010100001010011101011112111111121212122222122121222122212212221111121112221112222112212212111111111111111111", "positions_angstrom": [[1.163, 10.156, 12.232], [6.446, 10.164, 9.931], [1.23, 8.54, 11.818], [6.634, 8.382, 7.342], [5.031, 0.439, 9.676], [3.826, 2.789, 8.657], [7.511, 0.853, 9.798], [9.465, 2.589, 8.11], [0.504, 2.255, 7.646], [7.714, 7.27, 12.434], [0.503, 8.252, 10.425], [0.215, 10.23, 7.603], [7.2, 9.063, 14.137], [9.564, 5.928, 5.922], [4.045, 10.417, 13.079], [0.152, 10.073, 5.968], [0.275, 1.706, 14.304], [7.206, 4.029, 14.123], [8.408, 1.641, 5.673], [4.251, 2.934, 7.117], [5.741, 6.997, 7.344], [2.799, 2.23, 13.664], [5.97, 5.375, 7.265], [7.142, 5.053, 6.201], [4.382, 5.263, 10.407], [5.689, 0.572, 5.935], [8.088, 7.968, 6.799], [10.138, 7.206, 8.233], [0.597, 0.871, 11.296], [8.87, 6.576, 10.251], [5.774, 4.604, 10.191], [8.391, 1.663, 7.308], [4.557, 1.998, 9.918], [6.766, 9.087, 8.784], [2.854, 0.858, 5.981], [1.548, 0.157, 5.309], [4.211, 0.313, 5.265], [1.241, 0.808, 9.823], [10.397, 6.848, 9.765], [5.431, 2.146, 13.241], [5.777, 2.95, 10.338], [6.665, 9.555, 11.432], [3.616, 1.849, 11.249], [4.683, 4.481, 6.818], [8.18, 5.983, 11.573], [3.812, 8.788, 13.006], [6.932, 5.057, 11.246], [9.318, 2.629, 9.752], [3.076, 2.492, 6.056], [7.003, 2.585, 13.422], [0.865, 5.64, 10.131], [6.43, 4.784, 8.701], [0.547, 7.653, 12.984], [9.149, 4.119, 7.713], [6.726, 8.5, 12.684], [2.651, 0.53, 7.591], [2.838, 8.328, 11.78], [9.586, 7.378, 6.699], [9.504, 0.503, 5.274], [8.792, 3.213, 5.274], [6.974, 1.133, 5.084], [0.878, 2.383, 11.876], [6.045, 9.573, 6.429], [3.993, 1.534, 12.795], [5.433, 1.809, 6.972], [8.686, 4.574, 6.219], [9.519, 0.613, 11.354], [8.445, 1.674, 10.776], [1.233, 2.682, 13.462], [1.196, 0.878, 8.225], [7.82, 2.464, 12.02], [10.424, 8.464, 5.802], [8.568, 3.107, 19.064], [5.358, 8.104, 19.086], [1.652, 2.765, 19.058], [10.462, 6.828, 18.459], [10.414, 1.566, 20.933], [3.171, 4.18, 18.449], [5.246, 10.519, 18.253], [9.488, 5.315, 17.613], [8.594, 8.558, 15.612], [10.355, 3.607, 18.194], [9.266, 1.186, 15.603], [10.433, 9.852, 18.644], [6.914, 5.345, 22.321], [3.232, 5.007, 16.632], [5.165, 9.297, 22.686], [6.668, 3.299, 16.871], [5.165, 7.929, 21.215], [3.64, 7.936, 17.324], [3.409, 4.095, 20.736], [6.913, 6.813, 20.927], [10.417, 4.094, 20.738], [10.413, 5.344, 22.324], [3.412, 1.565, 20.93], [7.925, 4.576, 15.883], [5.161, 4.048, 22.686], [1.666, 9.294, 22.687], [9.836, 9.841, 14.891], [10.413, 6.813, 20.931], [2.266, 0.422, 15.798], [1.666, 4.047, 22.698], [1.663, 1.236, 22.748], [8.663, 1.24, 22.747], [7.886, 10.323, 16.579], [8.66, 6.492, 22.745], [6.921, 4.092, 20.738], [5.165, 1.238, 22.74], [5.123, 2.988, 19.132], [5.164, 2.679, 21.214], [6.921, 9.342, 20.732], [10.454, 6.028, 13.884], [1.663, 7.928, 21.213], [1.662, 6.49, 22.745], [8.664, 7.931, 21.213], [3.031, 6.865, 15.784], [7.094, 5.749, 17.509], [3.558, 2.337, 17.3], [1.174, 6.332, 15.504], [1.469, 8.161, 19.108], [10.414, 10.591, 22.318], [3.637, 9.412, 18.674], [1.208, 3.079, 16.603], [4.95, 5.53, 18.637], [3.415, 6.814, 20.931], [6.916, 10.594, 22.317], [10.416, 9.343, 20.731], [10.474, 1.043, 17.396], [7.115, 9.617, 18.555], [8.807, 7.941, 19.158], [1.663, 2.681, 21.222], [8.666, 2.683, 21.22], [3.413, 10.59, 22.317], [8.669, 4.048, 22.697], [8.859, 6.474, 15.084], [2.03, 10.627, 18.487], [3.412, 5.343, 22.322], [6.917, 1.565, 20.928], [8.678, 10.613, 19.095], [5.165, 6.49, 22.748], [8.667, 9.297, 22.688], [6.732, 4.057, 18.679], [3.413, 9.342, 20.73], [1.351, 5.254, 18.6], [1.752, 4.47, 15.596], [3.148, 8.269, 14.381], [2.71, 5.605, 10.078], [1.05, 4.251, 13.799], [1.034, 10.324, 14.268], [7.645, 1.492, 14.442], [5.166, 6.531, 15.845], [6.589, 0.083, 15.026], [5.197, 8.002, 12.823], [10.165, 8.424, 17.156], [0.001, 4.186, 10.942], [6.908, 8.153, 17.062], [9.356, 5.201, 12.388], [5.353, 1.866, 17.578], [1.985, 1.504, 17.096], [5.604, 6.877, 17.518], [9.268, 3.202, 16.206]]}, "run_times": ["melt and quench of 2 cells with the learned potential PET-MAD, 64 runs (161 atoms): 2,026 to 5,312 s each on 4 vCPUs (AMD EPYC, Intel Xeon).", "r²SCAN relaxation, 128 runs (161 atoms): 101 to 1,311 s each on 16 vCPUs (AMD EPYC, Intel Xeon).", "HSE06 single point, 4 runs (161 atoms): 416 to 1,036 s each on 16 vCPUs (AMD EPYC, Intel Xeon)."]}